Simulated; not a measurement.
{"formula": "NiMnP2O7", "space_group": "C2", "property": "altermagnetism and spin splitting", "method": {"name": "r²SCAN+U (U = 2.4 eV on Ni and 1.7 eV on Mn)", "program": "dft", "known_error": "Its classing of a given order agreed with a second analysis for all 137 antiferromagnets in our tests, so it is as sure as the calculated order and structure."}, "notes": ["These values belong to the calculated collinear order, which may well not be the real one, and another order would have others.", "In the calculated order, spins are parallel out to 3.17 Å, and opposed in all of the Mn–Ni pairs at 3.42 Å and in none of the Mn–Mn pairs at 4.51 Å. The real crystal's pattern can be another.", "The remaining notes are on the crystal's structure and ground state.", "In our tests on oxides, the gap in r²SCAN with a U missed measured ones by 0.5 eV on average, and was about as often too wide as too narrow.", "r²SCAN+U can choose the wrong magnetic order, or give one to a crystal that really has none."], "structure": {"cell": {"a": 6.536, "b": 8.378, "c": 4.507, "beta": 102.61}, "sites": [["Ni", "2a", 0, 0, 0], ["Mn", "2a", 0, 0.3781, 0], ["P", "4c", 0.2157, 0.6757, 0.4094], ["O", "2b", 0, 0.6331, 0.5], ["O", "4c", 0.1265, 0.1837, 0.2872], ["O", "4c", 0.2023, 0.8316, 0.2365], ["O", "4c", 0.2461, 0.5313, 0.2155]], "relaxed_in": "r²SCAN+U (U = 2.4 eV on Ni and 1.7 eV on Mn)", "starting_structure": "a calculated one from the Materials Project"}, "values": {"is_altermagnet": false, "largest_spin_moment_within_a_sphere_μB": 4.24}, "ground_state": {"method": "r²SCAN+U", "program": "dft", "energy_above_hull_meV_per_atom": 0, "magnetic_order": "antiferromagnetic"}, "notes_on_the_results": {"notes": ["It isn't an altermagnet, since a translation takes one spin's atoms to the other's, which makes the two spins' bands the same at every k-point. None of the orders that were searched is one."]}}